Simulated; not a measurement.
{"formula": "AgIn3Te4", "space_group": "P-4m2", "property": "effective masses", "method": {"name": "r²SCAN+rVV10 without spin–orbit coupling or phonons, as the bare bands' conductivity masses, averaged over each edge's carriers at 300 K", "program": "The DFT code and BoltzTraP2 26.3.1"}, "notes": ["A carrier's mass is the harmonic mean over directions.", "The distance to the next band is the least at one k-point, among the states within 0.1 eV of the edge.", "Spin–orbit coupling on its heavy atoms can change the masses markedly.", "The remaining notes are on the crystal's structure and ground state.", "r²SCAN+rVV10 puts Cu's and Ag's filled d levels too high, so such a compound's gap is typically 0.6 to 1.1 eV too narrow, and can close.", "With spin–orbit coupling a gap in r²SCAN+rVV10 is usually too narrow, so it needn't be nearer the real one than the gap without."], "caution": "Some of these results are doubtful; see the notes after them.", "structure": {"cell": {"a": 4.473, "c": 14.906}, "sites": [["Ag", "1a", 0, 0, 0], ["In", "1d", 0, 0, 0.5], ["In", "2f", 0.5, 0.5, 0.2228], ["Te", "2g", 0, 0.5, 0.1083], ["Te", "2g", 0, 0.5, 0.6628]], "relaxed_in": "r²SCAN+rVV10", "starting_structure": "a calculated one from the Alexandria database"}, "values": {"electron_mass_mₑ": 0.22, "electron_masses_by_direction_mₑ": {"in the ab plane": 0.23, "along c": 0.2}, "electron_density_of_states_mass_mₑ": 0.34, "effective_density_of_conduction_states_at_300_K_per_cm3": 5.1e+18, "conduction_bottom_at": "X", "distance_to_the_next_conduction_band_eV": 1.22, "hole_mass_mₑ": 0.46, "hole_masses_by_direction_mₑ": {"in the ab plane": 0.67, "along c": 0.28}, "hole_density_of_states_mass_mₑ": 1.3, "effective_density_of_valence_states_at_300_K_per_cm3": 3.9e+19, "valence_top_at": "Z", "distance_to_the_next_valence_band_eV": 0.2}, "ground_state": {"method": "r²SCAN+rVV10", "program": "dft", "energy_above_hull_meV_per_atom": 134, "magnetic_order": "none"}, "notes_on_the_results": {"notes": ["The gap of these bands, 0.14 eV, is well under HSE06's with spin–orbit coupling, 0.34, so a light band's mass is probably too light."], "on_the_method": {"known_error": "These bands' gap is far from HSE06's, which our tests don't cover, and a light band's mass can then be off by a factor of two or more."}}, "run_times": {"this_property": ["r²SCAN+rVV10 single point with band energies (8 atoms, 100 k-points, bands at 30 k-points): 21 s on 4 vCPUs (AMD EPYC).", "r²SCAN+rVV10 single point with band energies, 5 runs (8 atoms, 100 k-points): from 14 s (bands at 242 k-points) to 25 s (bands at 320 k-points) on 16 vCPUs (AMD EPYC), summing to 96 s.", "BoltzTraP2, band interpolation and Boltzmann transport (8 atoms, 4 bands, 540 irreducible k-points): 20 s on 4 vCPUs (Intel Xeon).", "Together these used 28 vCPU-minutes."]}}